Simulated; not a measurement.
{"material": "amorphous Ti₆₂Hf₃₈ oxide", "family": "optical oxide films and glasses", "design": {"base": "Ti", "second": "Hf", "second_percent": 38, "third": null, "third_percent": 0, "fourth": null, "fourth_percent": 0}, "nominal_atomic_percent": {"Hf": 12.67, "O": 66.67, "Ti": 20.67}, "method": "One cell of this glass, which learned potentials quenched from the melt and DFT then relaxed. One cell's values scatter about the glass's. Springs kept the hot anions from pairing. So fast a quench leaves more disorder than a real glass has, and the composition may really crystallise or unmix. VASP then calculated the cells in r²SCAN+rVV10 at one k-point, without spin. A cell counts as relaxed if no force is over 0.15 eV/Å. A learned potential proposes how the ions follow a strain or a field, and directions in which it slides are pinned. That can leave one cell's modulus a fifth too high. The moduli are Voigt's averages, an upper bound. Neighbours are counted within 1.32 times the cation's usual distance to its three nearest anions, and their means are over the cations. The mean bond length averages each kind of bond's median. The formation energy is from the elements' crystals and molecules, whose runs had their own cutoff and k-meshes, with no correction. The electrons' responses are plain r²SCAN's. The spectrum is of independent electrons on a finer mesh, with the empty bands raised by HSE06's shift. Tauc's line is fitted where α is 30,000 to 200,000 per cm, and no gap is given where it ends well below the cells' lowest transitions. The index is at 633 nm, from ε∞ in a finite field, with that spectrum's dispersion.", "check_against_measurements": {"summary": "Against measurements on dense films and bulk glasses of oxides and oxynitrides, this method's mean error, and its root-mean-square error in a change, were: density 1% low and 5% (45 cases); Young's modulus 18% low and 21% (29 cases); index 1% high and 3% (34 cases); dielectric constant κ 3% low and 37% (76 cases); Tauc gap 13% low and 23% (31 cases, and 1 with no value). Over amorphous materials of all sorts, they were 1% high and 2% for 50 bond lengths, and 1% high and 13% for 53 coordination numbers. No formation energy or thermal conductivity was compared.", "properties": {"density": {"bar": "met", "least_change_taken_as_resolved": "12%"}, "Young's modulus": {"bar": "missed, with an error in a change of 21% (23% among films), against a bar of 11% and 64% for predicting no change", "least_change_taken_as_resolved": "26%"}, "refractive index": {"bar": "missed, with an error in a change of 4.1% among films, against a bar of 3.5% and 19% for predicting no change", "least_change_taken_as_resolved": "7%"}, "dielectric constant κ": {"bar": "missed, with an error in a change of 37% (45% among films), against a bar of 15% and 90% for predicting no change", "least_change_taken_as_resolved": "57%"}, "Tauc gap": {"bar": "missed, with an error in a change of 23%, against a bar of 9% and 39% for predicting no change", "least_change_taken_as_resolved": "26%"}, "mean bond length": {"bar": "missed, with an error in a change of 2.7% among films, against a bar of 2% and 22% for predicting no change", "least_change_taken_as_resolved": "4%"}, "mean coordination number": {"bar": "missed, with an error in a change of 13% (15% among films), against a bar of 10% and 69% for predicting no change", "least_change_taken_as_resolved": "17%"}}}, "atoms_in_the_cell": {"Hf": 13, "O": 68, "Ti": 21}, "density_g_per_cm3": 6.189, "youngs_modulus_gpa": 138.423, "mean_coordination": 6.0, "mean_bond_length_angstrom": 2.012, "formation_energy_ev_per_atom": -3.474, "static_dielectric_constant": 24.305, "refractive_index": 2.29, "tauc_gap_ev": 4.196, "bulk_modulus_gpa": 119.099, "shear_modulus_gpa": 52.983, "electronic_dielectric_constant": 4.988, "hse06_gap_between_levels_at_gamma_ev": 4.027, "failures": [], "structure_from_the_learned_potential": {"cubic_cell_side_angstrom": 10.609, "positions_angstrom": {"Hf": [[4.596, 4.97, 7.659], [4.398, 10.446, 4.436], [0.222, 2.326, 3.177], [6.533, 9.991, 7.007], [8.051, 1.244, 4.558], [2.24, 8.121, 4.027], [8.442, 6.13, 1.25], [4.977, 6.773, 2.783], [1.363, 3.974, 0.679], [7.125, 6.489, 5.793], [6.909, 7.377, 9.053], [1.194, 9.814, 8.562], [1.593, 1.078, 5.766]], "O": [[5.562, 9.012, 8.621], [4.869, 6.776, 8.922], [0.991, 0.586, 10.061], [7.812, 4.614, 5.565], [1.211, 4.791, 6.186], [6.227, 5.788, 4.012], [4.453, 1.456, 9.388], [3.197, 3.426, 7.729], [1.318, 0.85, 2.362], [0.219, 10.405, 6.796], [4.747, 9.304, 6.233], [0.296, 8.101, 7.528], [3.03, 8.865, 8.787], [6.895, 5.576, 7.754], [9.142, 7.126, 9.892], [2.158, 5.841, 0.072], [8.849, 2.865, 3.504], [1.361, 4.183, 2.713], [1.583, 2.778, 4.622], [0.635, 5.82, 8.445], [9.541, 10.089, 8.889], [8.439, 10.326, 6.165], [9.435, 2.072, 8.932], [0.68, 8.491, 10.244], [0.981, 6.436, 4.474], [7.598, 10.518, 3.141], [5.725, 3.407, 6.846], [2.294, 0.793, 7.75], [8.017, 1.194, 0.298], [2.853, 2.592, 0.504], [6.401, 2.799, 4.103], [6.96, 3.287, 9.356], [0.24, 2.289, 6.872], [2.394, 10.121, 4.671], [2.938, 6.199, 7.63], [9.342, 7.842, 2.169], [8.986, 5.575, 3.26], [7.496, 8.819, 10.397], [4.613, 4.497, 9.668], [4.366, 7.783, 0.707], [6.95, 5.901, 10.444], [7.056, 0.715, 8.338], [9.297, 4.393, 7.844], [1.171, 3.359, 9.338], [3.181, 6.227, 3.589], [7.607, 8.153, 7.214], [5.637, 2.499, 0.859], [10.309, 5.393, 0.625], [1.517, 8.621, 2.279], [10.194, 1.024, 4.559], [3.692, 1.482, 5.524], [5.535, 10.544, 0.364], [10.412, 2.669, 1.104], [7.345, 4.441, 1.754], [4.328, 0.982, 2.785], [6.784, 7.512, 2.047], [9.881, 10.261, 1.053], [3.08, 10.266, 0.56], [10.511, 8.717, 4.707], [5.141, 6.678, 6.368], [7.862, 8.034, 4.472], [6.129, 0.635, 5.378], [4.718, 5.299, 1.379], [2.495, 7.956, 6.127], [9.387, 6.768, 5.905], [8.23, 2.232, 6.479], [3.83, 4.18, 5.029], [4.279, 8.569, 3.557]], "Ti": [[0.377, 6.645, 10.001], [2.874, 2.168, 8.947], [3.964, 6.098, 10.512], [1.332, 6.598, 6.797], [2.138, 4.677, 4.388], [0.421, 3.906, 7.736], [9.64, 8.773, 6.29], [4.033, 7.949, 7.35], [9.39, 1.093, 7.42], [6.521, 1.373, 9.958], [4.152, 1.289, 1.042], [1.244, 10.084, 1.258], [7.857, 8.768, 2.806], [7.548, 4.232, 3.69], [9.264, 9.06, 10.358], [6.146, 4.139, 0.233], [4.373, 9.306, 10.248], [7.664, 3.804, 7.487], [4.962, 2.783, 5.324], [9.829, 1.35, 10.553], [9.838, 6.973, 4.137]]}}, "structure_relaxed_by_dft": {"cubic_cell_side_angstrom": 10.58, "positions_angstrom": {"Hf": [[4.573, 4.946, 7.604], [4.385, 10.411, 4.446], [0.226, 2.34, 3.166], [6.511, 9.968, 6.992], [8.023, 1.258, 4.543], [2.237, 8.098, 4.013], [8.418, 6.114, 1.246], [4.964, 6.763, 2.765], [1.354, 3.974, 0.663], [7.124, 6.467, 5.782], [6.904, 7.343, 9.017], [1.188, 9.788, 8.539], [1.577, 1.065, 5.737]], "O": [[5.557, 8.981, 8.598], [4.853, 6.754, 8.877], [0.983, 0.582, 10.043], [7.792, 4.596, 5.553], [1.206, 4.769, 6.163], [6.226, 5.793, 3.997], [4.448, 1.43, 9.341], [3.172, 3.405, 7.716], [1.311, 0.844, 2.367], [0.205, 10.365, 6.776], [4.727, 9.289, 6.216], [0.274, 8.078, 7.526], [3.016, 8.842, 8.773], [6.867, 5.552, 7.731], [9.097, 7.108, 9.837], [2.146, 5.829, 0.05], [8.829, 2.869, 3.497], [1.398, 4.167, 2.69], [1.589, 2.772, 4.612], [0.637, 5.8, 8.408], [9.502, 10.072, 8.86], [8.403, 10.302, 6.125], [9.399, 2.075, 8.905], [0.674, 8.479, 10.224], [0.99, 6.411, 4.459], [7.541, 10.483, 3.152], [5.716, 3.368, 6.85], [2.279, 0.776, 7.726], [7.985, 1.189, 0.307], [2.848, 2.584, 0.501], [6.385, 2.795, 4.093], [6.944, 3.276, 9.336], [0.239, 2.278, 6.849], [2.383, 10.084, 4.643], [2.926, 6.176, 7.586], [9.342, 7.816, 2.153], [8.975, 5.556, 3.242], [7.464, 8.787, 10.391], [4.603, 4.483, 9.623], [4.371, 7.767, 0.698], [6.933, 5.883, 10.41], [7.062, 0.721, 8.312], [9.272, 4.377, 7.832], [1.152, 3.33, 9.313], [3.197, 6.194, 3.596], [7.605, 8.134, 7.187], [5.609, 2.489, 0.851], [10.28, 5.39, 0.614], [1.512, 8.572, 2.258], [10.164, 1.024, 4.543], [3.664, 1.467, 5.533], [5.519, 10.525, 0.376], [10.377, 2.675, 1.103], [7.321, 4.427, 1.751], [4.31, 1.018, 2.816], [6.792, 7.476, 2.042], [9.842, 10.23, 1.055], [3.072, 10.25, 0.572], [10.503, 8.691, 4.685], [5.136, 6.682, 6.347], [7.873, 8.01, 4.454], [6.1, 0.671, 5.387], [4.717, 5.289, 1.36], [2.461, 7.949, 6.114], [9.382, 6.738, 5.881], [8.209, 2.231, 6.452], [3.83, 4.172, 5.103], [4.277, 8.553, 3.537]], "Ti": [[0.363, 6.641, 9.953], [2.855, 2.144, 8.93], [3.952, 6.08, 10.457], [1.299, 6.587, 6.757], [2.151, 4.654, 4.39], [0.422, 3.893, 7.71], [9.606, 8.752, 6.255], [4.014, 7.916, 7.325], [9.36, 1.089, 7.396], [6.486, 1.365, 9.933], [4.132, 1.295, 1.075], [1.237, 10.052, 1.261], [7.855, 8.75, 2.784], [7.523, 4.222, 3.689], [9.224, 9.042, 10.325], [6.126, 4.14, 0.245], [4.363, 9.291, 10.218], [7.637, 3.768, 7.505], [4.958, 2.744, 5.332], [9.787, 1.353, 10.528], [9.821, 6.944, 4.1]]}}, "run_times": ["melt and quench on the learned potential PET-MAD-S 1.6 (with VASP's single points, to correct its pressure), 6 runs (99 to 102 atoms): 6,796 to 10,091 s each on 4 vCPUs (AMD EPYC, Intel Xeon).", "r²SCAN+rVV10 relaxation in VASP, 6 runs (99 to 102 atoms): 483 to 1,843 s each on 16 vCPUs (AMD EPYC, Intel Xeon).", "r²SCAN response to a field in VASP, 4 runs (102 atoms): 914 to 2,208 s each on 16 vCPUs (AMD EPYC, Intel Xeon).", "r²SCAN+rVV10 force constants in VASP, 4 runs (102 atoms): 738 to 1,289 s each on 16 vCPUs (AMD EPYC, Intel Xeon).", "r²SCAN+rVV10 elastic constants in VASP, 6 runs (99 to 102 atoms): 1,223 to 3,535 s each on 16 vCPUs (AMD EPYC, Intel Xeon).", "HSE06 levels in VASP, 4 runs (102 atoms): 169 to 310 s each on 16 vCPUs (AMD EPYC, Intel Xeon).", "r²SCAN optical spectrum in VASP, 4 runs (102 atoms): 842 to 1,036 s each on 16 vCPUs (AMD EPYC, Intel Xeon)."]}